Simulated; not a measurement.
{"property": "capture of carriers at a defect's level", "host": "quartz-type GeO₂", "formula": "GeO2", "space_group": "P3_121", "defect": "B on a site of Ge", "symbol": "B_Ge", "level": "(0/-1)", "series": ["Capture at the levels of B_Ge in quartz-type GeO₂", "Capture at the (0/-1) level of B_Ge in quartz-type GeO₂, alone and with a neighbouring defect", "Capture at the (0/-1) level of defects on a site of Ge in quartz-type GeO₂", "Capture at the (0/-1) level of B on a cation's site, in several hosts"], "method": "Every value is calculated by DFT, and not measured, in our plane-wave PAW DFT code. Each is under its method's name: the screened hybrid HSE06; DD-r²SCAN, which is r²SCAN with a share of 1/ε∞ = 0.339 of unscreened exact exchange; the middle-range hybrid HISS; or plain r²SCAN, whose gap is too narrow. The cell has 126 sites, on r²SCAN's lattice, with one mean-value k-point and smooth cutoffs centred on 510 eV (HSE06 and HISS) and 540 eV (DD-r²SCAN and r²SCAN). Each charge's start came from a search of many sites, shapes and spins in r²SCAN and HSE06, on an earlier build. HSE06 relaxed those starts. To find two states that a downhill path joins, one charge's structure is then given the other charge and relaxed. Each method relaxed both states at those spins, and followed each along the line through the minima, with closed shells kept unpolarised. Lower electronic states were searched for at both minima's structures, and not at the other points. The points take a looser SCF tolerance than the default, which moved a test's energy by under 0.2 meV. Where the carrier leaves its orbital on the defect, the difference of the two curves is extended as a straight line. Levels have Kumagai and Oba's correction (Phys. Rev. B 89, 195205), and count from that method's own band edges. The ions beyond the cell are added, as a second vibration that a point charge displaces, to the relaxation energies, Huang–Rhys factors, light, barriers and cross-sections. Cross-sections follow Alkauskas, Yan and Van de Walle (Phys. Rev. B 90, 075202), on each method's anharmonic curves. All take HSE06's electron–phonon coupling with the bands within 26 meV of the edge, uncorrected for the cell's charge, and a point charge's Sommerfeld factor at HSE06's harmonic mean mass. That analysis is by our own code. There is no spin–orbit coupling, dispersion term, vibrational entropy or narrowing of the gap by vibrations.", "lab_check": {"result": "This kind missed most of the marks that were set before it was compared with measurements. Only its levels passed. The figures are HSE06's, mostly for Si, Ge and GaN, and no gate oxide or silicon nitride was checked.", "levels": "Passed in HSE06 and DD-r²SCAN, and missed in the other two. 55 of 57 were found, and missed by 0.13 eV on average (10% of the gap), and by up to 0.67. DD-r²SCAN's missed by 0.13, HISS's by 0.18 and r²SCAN's by 0.28. Differences within a host missed by 0.14 eV, which is 90% of their mean size, though those over 0.2 eV had the right sign in 93% of pairs. The only three in oxides (Ga₂O₃ and ZnO) were all about 0.4 eV too shallow (34 to 71% of their depth). HSE06's gaps of GaN and AlN are 8% too narrow, and the other hybrids' 5 to 16% too wide. Oxides' gaps may be further off.", "relaxation_energies": "Missed. 20 were too large by 0.17 eV on average (53% of the measured mean), as an offset and not a factor, and the other hybrids' were larger still. In GaN about 0.07 eV of that comes from how the measured ones are defined. Changes within a host were good to 28%, and those over 0.1 eV had the right sign in 96% of pairs. Ten phonon energies were 37% too low, largely as they leave out the ions beyond the cell.", "light": "Missed. All 16 energies were too low, by 0.45 eV on average (17%; DD-r²SCAN's missed by 12% and HISS's by 11%) and by up to 1.3 in ZnO, though changes over 0.2 eV within a host all had the right sign. Ten widths in GaN were within 11% on average, but their order was unreliable.", "cross_sections": "Missed badly. 30 of 44 got a value. The 16 that release under three times their relaxation energy were off by a median factor of 10, and by up to 10⁵. The other 14 were off by a median factor of about 6,000, and by up to 10¹⁰ or more, nearly all too low, as were all 7 at attractive centres.", "barriers": "Missed. The cross-sections' own had a value for only 11, which missed by 0.02 eV on average, or as much as their size. Of the 16 classical barriers on the curves, 8 were under 0.1 eV, and the rest were 0.12 to 2.3 eV. So a high barrier or a small cross-section here doesn't show that the real capture is slow."}, "known_error": "A random sample, of 69 levels of 25 defects, was repeated in HSE06 in a cell about twice as large, at one k-point. In gaps over 2 eV the levels moved by 0.3% of the gap on average, the relaxation energies by 1.5% of their mean and the barriers by 5% of theirs. In narrower gaps those were 1.3%, 7% and 27%, the last mostly in a few cases. Cross-sections typically moved under twofold, but at worst by over 10⁵ (in Ge). By the later, fuller set of those repeats, about one in nine distances between the minima, and one in seven Huang–Rhys factors, moved by 10% or more. Searching 26 crossings in all coordinates changed their barriers by about 20% of their mean, and lowered 5 by over 0.1 eV. In a small cell, VASP's HSE06 repeated 172 sums of the two relaxation energies to 0.3% of their mean in the wider gaps, and to 0.5% in the narrower. In one more it ended in another electronic state, and was 55% higher. A barrier that rests on an extended curve is rough. Searching 61 defects again, with three times the random moves, found a lower state at 7 of their 183 stable charges (4%).", "definitions": "Q is the mass-weighted distance along the straight line from the higher charge's minimum (x = 0) to the lower's (x = 1). A charge's relaxation energy is its energy at the other's structure above its own minimum. Its phonon energy is from the cell's curvature along Q about that minimum, and its Huang–Rhys factor counts the phonons in its relaxation. A barrier on the curves is the least classical energy at which the two states meet, with the carrier at its band's edge. Tunnelling or a crossing off the line can make a real activation energy far lower, and a repulsive centre's field adds to it. Marcus's is (released − λ)²/4λ, for the mean relaxation energy λ, where the two are within twofold. A capture is inverted if it releases more than the final charge's relaxation energy. Light's energies are vertical ones, between the level and that band's edge. They're given where they lie in the gap and both charges keep the carrier on the defect, and don't show that it glows. A width is at half height, for a Gaussian. It takes one vibration along the line for all those in the cell, and so is narrower than they would give wherever soft and stiff ones both take part. A cross-section is for direct capture by many phonons alone, into one final structure, and is the coefficient over √(3kT/m), with the density-of-states mass. It leaves out capture through excited or hydrogen-like states, other vibrations, Auger capture and light, so a real one can be far larger. The carrier is taken to be in its band, though many oxides trap holes by themselves. A host's atom between the sites, with an empty site beside it, has sometimes just swung aside by about 1 Å, with its bonds whole. A small v is a vacancy.", "notes_with_values_in_HSE06_unless_they_name_another_method": ["Some of these results are doubtful; see the notes after them."], "band_gap_eV": {"HSE06": 5.58, "DD-r²SCAN": 7.82, "HISS": 6.91, "r²SCAN": 4.22}, "level_above_valence_band_eV": {"HSE06": 2.04, "DD-r²SCAN": 3.49, "HISS": 2.81, "r²SCAN": 1.15}, "distance_between_the_minima_u½Å": {"HSE06": 6.01, "DD-r²SCAN": 6.17, "HISS": 6.03, "r²SCAN": 5.94}, "longest_move_of_an_atom_Å": {"HSE06": 0.68, "DD-r²SCAN": 0.7, "HISS": 0.69, "r²SCAN": 0.68}, "part_of_each_relaxation_energy_from_ions_beyond_the_cell_eV": 0.29, "states": [{"charge": 0, "net_spin_μB": 1, "structure_in_HSE06": "One B lies 0.65 Å from a 4-fold site of Ge, with 3 O at 1.37 to 1.38 Å.", "relaxation_energy_eV": {"HSE06": 1.04, "DD-r²SCAN": 1.64, "HISS": 1.6, "r²SCAN": 0.62}, "phonon_energy_meV": {"HSE06": 21, "DD-r²SCAN": 21, "HISS": 22, "r²SCAN": 21}, "Huang_Rhys_factor": {"HSE06": 39.0, "DD-r²SCAN": 66.0, "HISS": 63.0, "r²SCAN": 19.0}}, {"charge": -1, "net_spin_μB": 0, "structure_in_HSE06": "One B lies on a 4-fold site of Ge, with 4 O at 1.47 to 1.49 Å.", "relaxation_energy_eV": {"HSE06": 2.29, "DD-r²SCAN": 2.35, "HISS": 2.39, "r²SCAN": 2.11}, "phonon_energy_meV": {"HSE06": 54, "DD-r²SCAN": 54, "HISS": 55, "r²SCAN": 53}, "Huang_Rhys_factor": {"HSE06": 40.0, "DD-r²SCAN": 41.0, "HISS": 41.0, "r²SCAN": 38.0}}], "electron_capture": {"reaction": "B_Ge(0) + e⁻ → B_Ge(-1)", "centre": "neutral", "energy_released_eV": {"HSE06": 3.55, "DD-r²SCAN": 4.34, "HISS": 4.1, "r²SCAN": 3.06}, "barrier_rests_on_an_extended_curve_in": "DD-r²SCAN", "Marcus's_barrier_eV": {"DD-r²SCAN": 0.68, "HISS": 0.56}, "emitted_light_eV": {"HSE06": 1.26, "DD-r²SCAN": 1.99, "HISS": 1.71, "r²SCAN": 0.95}, "its_width_at_0_K_eV": {"HSE06": 0.46, "DD-r²SCAN": 0.46, "HISS": 0.47, "r²SCAN": 0.45}, "absorbed_light_that_frees_the_carrier_eV": {"HSE06": 4.59, "DD-r²SCAN": 5.98, "HISS": 5.7, "r²SCAN": 3.69}, "direct_multiphonon_cross_section_at_300_K_cm²": {"HSE06": 9.3e-22, "DD-r²SCAN": "under 1e-24", "HISS": "under 1e-24", "r²SCAN": 4.4e-20}, "in_HSE06": {"coupling_eV_per_u½Å": 0.0069, "coupling_taken_at": "B_Ge(0)", "Sommerfeld_factor_at_300_K": 1.0, "coefficient_at_300_K_cm³_per_s": 1.7e-14, "cross_section_cm²": {"150 K": 1.7e-22, "450 K": 4.7e-21}, "its_activation_energy_near_300_K_eV": 0.09}}, "hole_capture": {"reaction": "B_Ge(-1) + h⁺ → B_Ge(0)", "centre": "attractive", "energy_released_eV": {"HSE06": 2.04, "DD-r²SCAN": 3.49, "HISS": 2.81, "r²SCAN": 1.15}, "barrier_on_the_curves_eV": {"HSE06": "not found, as the level stops moving", "DD-r²SCAN": "not found, as the level stops moving", "HISS": "not found, as the level stops moving", "r²SCAN": "not found, as the level stops moving"}, "Marcus's_barrier_eV": {"DD-r²SCAN": 0.28, "HISS": 0.08}, "emitted_light_eV": {"HSE06": 0.99, "DD-r²SCAN": 1.84, "HISS": 1.22, "r²SCAN": 0.53}, "absorbed_light_that_frees_the_carrier_eV": {"HSE06": 4.32, "DD-r²SCAN": 5.84, "HISS": 5.2, "r²SCAN": 3.27}, "no_cross_section": "The curves give none."}, "agreement_between_methods": {"the_level_lies": {"in the gap's lower half": "HSE06, DD-r²SCAN, HISS and r²SCAN"}, "the_electron's_capture_is": {"inverted": "HSE06, DD-r²SCAN, HISS and r²SCAN"}, "the_hole's_capture_is": {"inverted": "HSE06, DD-r²SCAN, HISS and r²SCAN"}, "range_of_λ_among_the_hybrids_as_percent_of_its_mean": 18}, "atoms_in_HSE06": {"orbital_that_takes_the_carrier": "By Löwdin's projections at x = 0.5 and one k-point, which can make like atoms differ, it has 85% on O4 (mostly p), and 0% on the half of the atoms that is furthest from the defect.", "bonds_and_near_distances_that_change_most_Å_from_0_to_-1": ["O4–B1 2.537 → 1.485", "O3–B1 1.378 → 1.485", "O1–B1 1.370 → 1.471", "O2–B1 1.375 → 1.472", "O4–Ge2 1.777 → 1.709", "Ge1–O2 1.745 → 1.709"], "columns": "atom | place at x = 0, in Å from the defect's middle | move to x = 1, in Å | moments at x = 0 and 1, in μB | Bader charges likewise", "nearest_atoms": ["B1 | 0.00 0.00 0.00 | 0.01 0.50 -0.47 | 0.00 0.00 | 2.44 2.44", "O1 | -0.51 -0.98 -0.82 | -0.03 0.16 -0.02 | 0.00 0.00 | -1.48 -1.41", "O2 | 1.37 0.07 0.13 | 0.06 0.25 -0.22 | 0.00 0.00 | -1.45 -1.41", "O3 | -0.75 0.84 0.78 | 0.07 0.23 -0.07 | 0.01 0.00 | -1.46 -1.41", "O4 | -0.18 1.59 -1.97 | 0.06 -0.21 0.32 | 0.90 0.00 | -0.66 -1.41", "Ge1 | 2.34 0.81 1.37 | -0.04 0.04 -0.10 | 0.00 0.00 | 2.60 2.59", "Ge2 | 0.94 2.89 -2.42 | -0.09 -0.23 0.19 | 0.04 0.00 | 2.56 2.58"]}, "curves_in_HSE06": {"columns": "x | Q in u½Å | the cell's energy in eV above its own minimum, of B_Ge(0) | of B_Ge(-1). Brackets mark a point that the curve leaves out, as one charge's electrons are changing their state there or before it, and a dash one that wasn't obtained.", "points": ["-0.81 | -4.88 | 1.396 | 4.589", "-0.54 | -3.24 | 0.609 | 3.479", "-0.28 | -1.70 | 0.162 | 2.668", "0.00 | 0.00 | 0.000 | 1.992", "0.17 | 1.00 | 0.049 | 1.655", "0.33 | 2.00 | 0.186 | 1.324", "0.50 | 3.01 | 0.381 | 0.970", "0.67 | 4.01 | 0.588 | 0.581", "0.83 | 5.01 | (0.720) | 0.202", "1.00 | 6.01 | (0.749) | 0.000", "1.15 | 6.93 | (1.089) | 0.346", "1.19 | 7.18 | (1.343) | 0.620", "1.27 | 7.64 | (2.129) | 1.456", "1.34 | 8.03 | (3.298) | 2.676"]}, "host_crystal": {"primitive_cell_Å": ["4.9873 0.0000 0.0000", "-2.4936 4.3191 0.0000", "0.0000 0.0000 5.6746"], "supercell_matrix": [[0, 1, -2], [2, -1, 0], [-3, -2, 0]], "nearest_image_Å": 12.4, "means_over_directions_in_r²SCAN": {"optical_permittivity": 2.95, "static_permittivity": 5.92, "mean_longitudinal_optical_phonon_meV": 88}, "masses_of_one_band_and_valley_in_HSE06": {"electron": {"density_of_states": 0.41, "harmonic_mean": 0.41}, "hole": {"density_of_states": 10.0, "harmonic_mean": 4.3}}}, "notes_on_the_results": {"notes_with_values_in_HSE06_unless_they_name_another_method": ["In HSE06, DD-r²SCAN, HISS and r²SCAN the level stops moving along the line before it reaches the valence band. An excited state, which an extended curve may follow, or other motions could still take it there, so this doesn't show that holes are captured slowly.", "In HSE06, DD-r²SCAN and HISS the carrier changes its orbital on the defect between the minima. The curves keep to one orbital, so barriers beyond that change are less sure.", "In HSE06, DD-r²SCAN and HISS an atom moves by over 0.6 Å, so one straight vibration describes the change only roughly.", "In r²SCAN the carrier moves to other atoms on the way to the valence band, and the curves follow it. Its first orbital might still reach the band.", "In r²SCAN a curve has a hump between the minima, so the straight line is a poor path, and its barriers, phonon energies and cross-sections may be far off."]}, "run_times": ["HSE06 relaxation and search for lower electronic states in our DFT code, 3 runs (126 atoms): 17 to 38 s each on one H100.", "HSE06 in our DFT code: both charges' relaxations, the points of both curves, and the searches for lower electronic states (126 atoms): 193 s on one H100.", "HSE06 relaxation of the perfect supercell, and band edges in the primitive cell, in our DFT code (126 atoms): 12 s on one H100.", "HSE06 electron–phonon couplings with the band edges in our DFT code (126 atoms): 132 s on one H100.", "DD-r²SCAN in our DFT code: both charges' relaxations, the points of both curves, and the searches for lower electronic states (126 atoms): 286 s on one H100.", "DD-r²SCAN relaxation of the perfect supercell, and band edges in the primitive cell, in our DFT code (126 atoms): 15 s on one H100.", "HISS in our DFT code: both charges' relaxations, the points of both curves, and the searches for lower electronic states (126 atoms): 265 s on one H100.", "HISS relaxation of the perfect supercell, and band edges in the primitive cell, in our DFT code (126 atoms): 29 s on one H100.", "r²SCAN in our DFT code: both charges' relaxations, the points of both curves, and the searches for lower electronic states (126 atoms): 742 s on 32 vCPUs (AMD EPYC 9755).", "r²SCAN relaxation of the perfect supercell, and band edges in the primitive cell, in our DFT code (126 atoms): 13 s on 32 vCPUs (AMD EPYC)."]}